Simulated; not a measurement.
{"series": "The ions of MoCl₄₋ₙ(OH)ₙ, in the gas", "what_changes": "the number of Cl ligands that OH replaces, n", "about": "These values are gathered from the members' own records, and the series may have further members that aren't given here. A pair of members is compared in the methods that have both. The methods disagree on it if two put it in opposite orders, each by more than any stated margin, and it's otherwise too close to tell if one is within that margin. Signs are counted likewise. A percentage is null where the mean size is within the margin. Agreement between methods doesn't show that they're right.", "quantities": [{"quantity": "the vertical ionisation energy, in eV", "methods_and_checks": ["Single points in PySCF, in a triple-zeta basis with diffuse functions (quadruple zeta for CCSD(T)), on ωB97X-D3(BJ) structures, with a shared spin–orbit shift and, unless the value is vertical, zero-point energy. A member may never have been made. The check that follows covers only the members that are marked as within it. On 24 measured vertical ionisation energies of transition metals' compounds (d⁰ and d¹⁰ halides and oxides, metallocenes and two carbonyls), ωB97M-V is off by a mean of 0.22 eV (2.3%), which passes the limit of 5% that was set beforehand, as do its trends."], "members": [{"member": "MoCl4", "ωB97M-V": 9.15, "PBE0-D3(BJ)": 8.98, "r²SCAN-D4": 8.7, "B2GP-PLYP-D3(BJ)": 8.69, "CCSD(T)": 8.89}, {"member": "Mo(OH)4", "ωB97M-V": 8.06, "PBE0-D3(BJ)": 7.94, "r²SCAN-D4": 7.62, "B2GP-PLYP-D3(BJ)": 7.76, "CCSD(T)": 7.89}], "agreement": {"margin": 0.05, "all methods": {"on_each_member's_sign": {"agree": 2, "disagree": 0}, "on_each_pair's_order": {"agree": 1, "disagree": 0}}, "PBE0-D3(BJ) against ωB97M-V": {"on_each_member's_sign": {"agree": 2, "disagree": 0}, "on_each_pair's_order": {"agree": 1, "disagree": 0}, "mean_difference": -0.145, "mean_absolute_difference_as_percent_of_the_mean_size": 1.7, "mean_absolute_difference_in_changes_between_members_as_percent_of_their_mean_size": 4.6}, "r²SCAN-D4 against ωB97M-V": {"on_each_member's_sign": {"agree": 2, "disagree": 0}, "on_each_pair's_order": {"agree": 1, "disagree": 0}, "mean_difference": -0.445, "mean_absolute_difference_as_percent_of_the_mean_size": 5.2, "mean_absolute_difference_in_changes_between_members_as_percent_of_their_mean_size": 0.9}, "B2GP-PLYP-D3(BJ) against ωB97M-V": {"on_each_member's_sign": {"agree": 2, "disagree": 0}, "on_each_pair's_order": {"agree": 1, "disagree": 0}, "mean_difference": -0.38, "mean_absolute_difference_as_percent_of_the_mean_size": 4.4, "mean_absolute_difference_in_changes_between_members_as_percent_of_their_mean_size": 14.7}, "CCSD(T) against ωB97M-V": {"on_each_member's_sign": {"agree": 2, "disagree": 0}, "on_each_pair's_order": {"agree": 1, "disagree": 0}, "mean_difference": -0.215, "mean_absolute_difference_as_percent_of_the_mean_size": 2.5, "mean_absolute_difference_in_changes_between_members_as_percent_of_their_mean_size": 8.3}}}, {"quantity": "the adiabatic ionisation energy, in eV", "methods_and_checks": ["Single points in PySCF, in a triple-zeta basis with diffuse functions (quadruple zeta for CCSD(T)), on ωB97X-D3(BJ) structures, with a shared spin–orbit shift and, unless the value is vertical, zero-point energy. A member may never have been made. Each ion has the lowest form that any start reached. Other isomers weren't searched for, and may lie lower. The check that follows covers only the members that are marked as within it. On 23 measured adiabatic ionisation energies of transition metals' compounds (small oxides, carbonyls, Cp compounds and three monofluorides), ωB97M-V is off by a mean of 0.22 eV (2.9%), which passes the limit of 5% that was set beforehand, as do its trends."], "members": [{"member": "MoCl4", "ωB97M-V": 8.97, "PBE0-D3(BJ)": 8.8, "r²SCAN-D4": 8.61, "B2GP-PLYP-D3(BJ)": 8.61, "CCSD(T)": 8.79}, {"member": "Mo(OH)4", "ωB97M-V": 7.13, "PBE0-D3(BJ)": 7.01, "r²SCAN-D4": 6.84, "B2GP-PLYP-D3(BJ)": 6.95, "CCSD(T)": 7.08}], "agreement": {"margin": 0.05, "all methods": {"on_each_member's_sign": {"agree": 2, "disagree": 0}, "on_each_pair's_order": {"agree": 1, "disagree": 0}}, "PBE0-D3(BJ) against ωB97M-V": {"on_each_member's_sign": {"agree": 2, "disagree": 0}, "on_each_pair's_order": {"agree": 1, "disagree": 0}, "mean_difference": -0.145, "mean_absolute_difference_as_percent_of_the_mean_size": 1.8, "mean_absolute_difference_in_changes_between_members_as_percent_of_their_mean_size": 2.7}, "r²SCAN-D4 against ωB97M-V": {"on_each_member's_sign": {"agree": 2, "disagree": 0}, "on_each_pair's_order": {"agree": 1, "disagree": 0}, "mean_difference": -0.325, "mean_absolute_difference_as_percent_of_the_mean_size": 4.0, "mean_absolute_difference_in_changes_between_members_as_percent_of_their_mean_size": 3.8}, "B2GP-PLYP-D3(BJ) against ωB97M-V": {"on_each_member's_sign": {"agree": 2, "disagree": 0}, "on_each_pair's_order": {"agree": 1, "disagree": 0}, "mean_difference": -0.27, "mean_absolute_difference_as_percent_of_the_mean_size": 3.4, "mean_absolute_difference_in_changes_between_members_as_percent_of_their_mean_size": 9.8}, "CCSD(T) against ωB97M-V": {"on_each_member's_sign": {"agree": 2, "disagree": 0}, "on_each_pair's_order": {"agree": 1, "disagree": 0}, "mean_difference": -0.115, "mean_absolute_difference_as_percent_of_the_mean_size": 1.4, "mean_absolute_difference_in_changes_between_members_as_percent_of_their_mean_size": 7.1}}}, {"quantity": "the adiabatic electron affinity, in eV", "methods_and_checks": ["Single points in PySCF, in a triple-zeta basis with diffuse functions (quadruple zeta for CCSD(T)), on ωB97X-D3(BJ) structures, with a shared spin–orbit shift and, unless the value is vertical, zero-point energy. A member may never have been made. Each ion has the lowest form that any start reached. Other isomers weren't searched for, and may lie lower. The check that follows covers only the members that are marked as within it. On 36 measured adiabatic electron affinities of transition metals' compounds (mostly oxides and carbonyls, with only two halides), ωB97M-V is off by a mean of 0.20 eV (9.8%), which passes the limit of 12% that was set beforehand, as do its trends."], "members": [{"member": "MoCl4", "ωB97M-V": 2.92, "PBE0-D3(BJ)": 2.69, "r²SCAN-D4": 2.51, "B2GP-PLYP-D3(BJ)": 2.66, "CCSD(T)": 2.83}, {"member": "Mo(OH)4", "note": "The doublet of Mo(OH)4⁻ lies too close to its quartet to be sure of its spin.", "ωB97M-V": 0.86, "PBE0-D3(BJ)": 0.71, "r²SCAN-D4": 0.68, "B2GP-PLYP-D3(BJ)": 0.77, "CCSD(T)": 0.91}], "agreement": {"margin": 0.05, "all methods": {"on_each_member's_sign": {"agree": 2, "disagree": 0}, "on_each_pair's_order": {"agree": 1, "disagree": 0}}, "PBE0-D3(BJ) against ωB97M-V": {"on_each_member's_sign": {"agree": 2, "disagree": 0}, "on_each_pair's_order": {"agree": 1, "disagree": 0}, "mean_difference": -0.19, "mean_absolute_difference_as_percent_of_the_mean_size": 10.1, "mean_absolute_difference_in_changes_between_members_as_percent_of_their_mean_size": 3.9}, "r²SCAN-D4 against ωB97M-V": {"on_each_member's_sign": {"agree": 2, "disagree": 0}, "on_each_pair's_order": {"agree": 1, "disagree": 0}, "mean_difference": -0.295, "mean_absolute_difference_as_percent_of_the_mean_size": 15.6, "mean_absolute_difference_in_changes_between_members_as_percent_of_their_mean_size": 11.2}, "B2GP-PLYP-D3(BJ) against ωB97M-V": {"on_each_member's_sign": {"agree": 2, "disagree": 0}, "on_each_pair's_order": {"agree": 1, "disagree": 0}, "mean_difference": -0.175, "mean_absolute_difference_as_percent_of_the_mean_size": 9.3, "mean_absolute_difference_in_changes_between_members_as_percent_of_their_mean_size": 8.3}, "CCSD(T) against ωB97M-V": {"on_each_member's_sign": {"agree": 2, "disagree": 0}, "on_each_pair's_order": {"agree": 1, "disagree": 0}, "mean_difference": -0.02, "mean_absolute_difference_as_percent_of_the_mean_size": 3.7, "mean_absolute_difference_in_changes_between_members_as_percent_of_their_mean_size": 6.8}}}, {"quantity": "the peak of the total cross section for ionisation by electrons, in Å²", "methods_and_checks": ["The binary-encounter-Bethe (BEB) model, on PySCF's Hartree–Fock orbitals with its threshold moved to DFT's ionisation energy, or on G₀W₀'s levels from ωB97X-D3(BJ). Both have core potentials beyond Ne. On 1 measured peak cross section of a transition metal's compound, BEB on Hartree–Fock's levels is off by 0.30 Å² (2.0%), but that is too few to judge."], "members": [{"member": "MoCl4", "BEB on Hartree–Fock's levels": 15.7, "BEB on G₀W₀'s levels": 18.2}, {"member": "Mo(OH)4", "BEB on Hartree–Fock's levels": 11.1, "BEB on G₀W₀'s levels": 13.7}], "agreement": {"BEB on G₀W₀'s levels against BEB on Hartree–Fock's levels": {"on_each_member's_sign": {"agree": 2, "disagree": 0}, "on_each_pair's_order": {"agree": 1, "disagree": 0}, "mean_difference": 2.55, "mean_absolute_difference_as_percent_of_the_mean_size": 19.0, "mean_absolute_difference_in_changes_between_members_as_percent_of_their_mean_size": 2.2}}}, {"quantity": "the mean static electronic polarisability, in Å³", "methods_and_checks": ["ωB97M-V without its VV10 term, in PySCF, with all electrons in x2c-TZVPPall and diffuse functions. The polarisability is the electronic part alone, from the dipole in small static fields. The check that follows covers only the members that are marked as within it. On 16 measured polarisabilities (of hydrides, halides, three metallocenes and OsO4), ωB97M-V is off by a mean of 0.31 Å³ (3.6%), which passes the limit of 6% that was set beforehand, as do its trends."], "members": [{"member": "MoCl4", "ωB97M-V": 15.2}, {"member": "Mo(OH)4", "ωB97M-V": 8.71}]}]}